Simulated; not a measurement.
{"formula": "PuS2", "space_group": "P4/nmm", "property": "magnetic ground state among collinear orders", "method": {"name": "r²SCAN", "program": "dft", "known_error": "On compounds of Ce, Yb and the actinides in our tests, it told rightly whether a magnet has a net moment or is an antiferromagnet in 29 of 41, and gave moments to 30 of 43 that have no magnetic order."}, "notes": ["The moments are spins alone, and a site's is that within a sphere whose radius is about 0.4 of its atom's shortest bond.", "A label such as S1 counts that element's sites, in the structure's order.", "The values with spin–orbit coupling rest on a further run, with no atom moved and the spins started along c. All the others leave it out.", "A real form can lie above another if it is made at high pressure or temperature. DFT can also misrank two forms, as r²SCAN puts rutile above anatase, and hcp Co above bcc.", "A partly filled 5f shell has several states in r²SCAN, and a calculation can end in one that is up to 0.1 eV per atom above the lowest, with another gap and another ranking of the magnetic orders.", "The moments on plutonium are the spins alone, without the orbital moment, which opposes the spin and is usually as large or larger. The real moments on plutonium, and their order, may be quite different, or they may vanish. With five 5f electrons plutonium's real moment is about 1 μB at most, and with six it is zero, so a larger spin here doesn't mean a larger real moment.", "r²SCAN puts the filled 5f levels of plutonium too high and the empty ones too low, which can close a gap.", "r²SCAN can give a metal moments that are too large, or that the real one lacks, and can choose the wrong order."], "caution": "Some of these results are doubtful; see the notes after them.", "values": {"magnetic_order": "antiferromagnetic", "kind_of_order_is_decided_in_this_method": false, "net_moment_μB_per_formula_unit": 0.0, "site_moments_μB": {"Pu": [4.67, -4.67], "S1": [0.08, -0.08], "S2": [0.06, -0.06]}, "with_spin_orbit": {"sizes_of_spin_moments_μB": {"Pu": 4.47}}, "without_it_on_the_same_k_points": {"sizes_of_spin_moments_μB": {"Pu": 4.66}}, "list_of_orders": [{"order": "the ground state's order (spins opposed in none of the Pu–Pu pairs at 3.96 Å, all at 4.58 Å, none at 5.09 Å and none at 5.60 Å)", "energy_meV_per_magnetic_atom": -0.8}, {"order": "parallel spins", "energy_meV_per_magnetic_atom": 0}, {"order": "spins opposed in half of the Pu–Pu pairs at 3.96 Å, half at 4.58 Å, half at 5.09 Å and all at 5.60 Å", "energy_meV_per_magnetic_atom": 10.1}, {"order": "spins opposed in half of the Pu–Pu pairs at 3.96 Å, 1/4 at 4.58 Å, 1/4 at 5.09 Å and half at 5.60 Å", "energy_meV_per_magnetic_atom": 10.3}]}, "structure": {"origin_choice": 2, "cell": {"a": 3.966, "c": 7.858}, "sites": [["Pu", "2c", 0.25, 0.25, 0.2698], ["S", "2a", 0.75, 0.25, 0], ["S", "2c", 0.25, 0.25, 0.6396]], "relaxed_in": "r²SCAN", "starting_structure": "a calculated one from the Materials Project"}, "ground_state": {"method": "r²SCAN", "program": "dft", "energy_above_hull_meV_per_atom": 66}, "notes_on_the_results": {"notes": ["By their coarse meshes of k-points, the list's energies can be several meV off.", "Another structure of this formula, one from Alexandria in space group Pbcm, lies 53 meV per atom below the crystal.", "The magnetic order is undecided, since the lowest states are too close to rank with confidence. One of them has a net moment of 4.8 μB per formula unit, and the values are for another. Spins are parallel out to 3.97 Å, and opposed in all of the Pu–Pu pairs at 4.58 Å and in none at 5.08 Å. The spins form (001) layers 3.6 to 4.2 Å apart, two up and two down. The pairs that S bridges at over 140° are Pu–S–Pu at 5.61 Å (152°), all parallel.", "This is the lowest state found from 11 collinear starts. The list's distances and energies, per Pu, are from rougher runs with fewer k-points, on the structure relaxed from parallel spins. With the two compared states relaxed and with the full k-points, this state lies 0.8 meV per Pu below parallel spins. The list leaves out further states, from +13.3 up."]}}